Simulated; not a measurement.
{"formula": "GdCdTiSbO7", "space_group": "Imma", "property": "Mössbauer parameters", "of": {"nucleus": "155Gd"}, "method": {"name": "r²SCAN", "program": "dft", "known_error": "In our tests its isomer shifts missed 17 measured ones by 0.02 mm/s on average, of a range of 0.7."}, "notes": ["The parameters are for atoms at rest. Velocities are for the γ ray of 86.5 keV. The coupling is eQVzz, for the ground level's tabulated quadrupole moment Q of +1270 mb (Stone, IAEA, INDC(NDS)-0833, 2021).", "The isomer shift is against a source in SmPd₃, from the density at the nucleus by a straight line that is fitted to the measured shifts of 17 sites. Thirteen of those sites are in closely related silicides, and none is in an oxide. In our tests on three metals, Vzz was 0.4 to 1.6 times the measured one.", "Spin–orbit coupling is left out, which can move the gradients at and beside Gd and Sb. In our tests it moved some heavy elements' by next to nothing, and Bi's in Bi₂Se₃ by over half.", "The gradients are those of the magnetic state, whose order, uneven filling of the orbitals or slight distortion can give a site a gradient or an asymmetry that the structure's symmetry forbids.", "The remaining notes are on the crystal's structure and ground state.", "In a wide-gap oxide of Ti, V, Nb, Ta, Mo or W, the gap in r²SCAN is typically 0 to 15% below the measured edge of absorption, by our tests.", "r²SCAN can choose the wrong magnetic order, or give one to a crystal that really has none."], "values": {"sites": {"Gd": {"isomer_shift_mm_per_s": 0.59, "quadrupole_coupling_mm_per_s": -11.05, "Vzz_1e21_V_per_m2": -25.1, "asymmetry": 0.4, "Vzz_axis": "towards a neighbouring O"}}}, "structure": {"cell": {"a": 7.156, "b": 7.381, "c": 10.197}, "sites": [["Gd", "4a", 0, 0, 0], ["Cd", "4c", 0.25, 0.25, 0.25], ["Ti", "4d", 0.25, 0.25, 0.75], ["Sb", "4b", 0, 0, 0.5], ["O", "4e", 0, 0.25, 0.1266], ["O", "4e", 0, 0.25, 0.4222], ["O", "4e", 0, 0.25, 0.8234], ["O", "16j", 0.203, 0.0567, 0.6223]], "relaxed_in": "r²SCAN", "starting_structure": "a calculated one from the Materials Project"}, "ground_state": {"method": "r²SCAN", "program": "dft", "energy_above_hull_meV_per_atom": 0, "magnetic_order": "antiferromagnetic"}, "notes_on_the_results": {"notes": ["No hyperfine field is given, since in our tests at Eu and Gd its contact part was 3 to 8 times the whole measured field."]}, "run_times": {"this_property": ["r²SCAN single point with electric field gradients (22 atoms, 144 k-points, spin-polarised): 68 s on 16 vCPUs (Intel Xeon)."]}}